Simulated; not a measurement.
{"kind": "a ferroelectric domain wall's energy and its barrier to moving", "material": "ZrO₂", "phase": "the polar orthorhombic phase (Pca2₁), with its long axis a, its polar and spacer layers of oxygen stacked along b, and its polar axis c. Its non-polar parent is taken as the cubic fluorite", "condition": "on its own relaxed lattice", "wall": "180° wall on (100), with the tetragonal pattern reversed and the polar layers in register", "domains": "B is A under the operation (a,b,−c) about a cation's site of the cubic fluorite. The tetragonal pattern is the oxygen columns' alternating shift along a.", "route": "As the wall moves, the threefold oxygens pass through the cations' plane, into the next tetrahedron along c.", "method": "Plane-wave PAW DFT at 0 K, with no applied field and no zero-point energy, in our DFT code, whose builds are named with the runs below. The main method is r²SCAN+rVV10, on whose forces the structures were relaxed. The periodic cell has 120 sites and two walls, and is 53 Å long. Its first two vectors are the single domain's, and its third was free. The two domains were joined at a plane and relaxed, from 1 start. The learned potential PET-MAD then relaxed 15 shaken or shifted copies of one wall, and DFT tried 2 of the other forms that it found. The step is a climbing elastic band of 7 images, on which one wall moves by 2.64 Å to its next like place, everywhere at once. PET-MAD relaxed 4 starting paths, and DFT 1 of them, with steps that the potential proposed. For those starts and steps, a rough term for long-range electric fields was added to the potential. All that was done again in r²SCAN and PBEsol, each from its own relaxed crystal. The values in LDA and HSE06 are single points on the main method's structures, stretched to each one's own lattice, which tend to agree better than separate relaxations would. Our DFT code's energies are on a 4×4×1 k-mesh through Γ, where the relaxations had it shifted, at a cutoff of 540 eV (510 in HSE06). Its search for lower electronic states was on for each of those points, which were closed shells, without spin. A real wall moves far more easily, by small nuclei and with the help of heat.", "numerical_checks": "In a few early wurtzites and PbTiO₃, VASP's wall energies and barriers on the same structures lay within 3% of these. In 19 walls a search three times as wide changed no energy by over 0.1%, and lowered no barrier by over 3.4 mJ/m² (7%). In short cells of 17 wurtzites and PbTiO₃ the RPA's wall energies lay 3 to 14% over r²SCAN's, and its barriers within 9%. In AgI, CuI and CuBr its energies were 25 to 290% higher, and its barriers up to 41%. In nine fluorites its energies lay within 3%, but for the Pbca wall's, which were about 10 mJ/m² (35 to 71%) lower, and its barriers were up to 54% higher. In longer cells GaN's values moved by under 1%, and the energy and barrier of PbTiO₃'s 90° wall by 1.5 and 11%.", "series": ["Domain walls in ZrO₂, on its own relaxed lattice, changing the wall", "The 180° wall on (100), with the tetragonal pattern reversed and the polar layers in register, moving so that the threefold oxygens pass through the cations' plane, into the next tetrahedron along c, in bulk ZrO₂ that is strained across its polar axis, changing the biaxial strain", "The 180° wall on (100), with the tetragonal pattern reversed and the polar layers in register, moving so that the threefold oxygens pass through the cations' plane, into the next tetrahedron along c, in bulk ZrO₂ that is strained across its polar axis, changing the strain along a", "The 180° wall on (100), with the tetragonal pattern reversed and the polar layers in register, moving so that the threefold oxygens pass through the cations' plane, into the next tetrahedron along c, in bulk ZrO₂ that is strained across its polar axis, changing the strain along b", "The 180° wall on (100), with the tetragonal pattern reversed and the polar layers in register, moving so that the threefold oxygens pass through the cations' plane, into the next tetrahedron along c, in crystals of the fluorite family on their own lattices, changing the crystal"], "lab_check": "No measured wall energy, barrier or binding energy was found for HfO₂ or ZrO₂, so these values are unchecked. Of the first twelve 180° walls calculated in Hf₀.₅Zr₀.₅O₂, the main method's lowest is the one that is locally Pbca, which is the one that has been imaged (PMC8814215). That is a weak test, since earlier calculations agree. A preprint's line scans find more La at two of HfO₂'s walls than in the domains (arXiv:2603.15041), and our mark, set beforehand, was that La paired with a vacancy binds by over 0.05 eV at more than half of the walls. It does so at four of the six that were calculated, one of them by only 0.07 eV, and the other two give no binding, since the vacancy hops. That too is weak, as it tests only a sign, and our rule for telling a hop was settled after those runs.", "wall_energy_mJ_per_m2": {"r²SCAN+rVV10": 232.6, "r²SCAN": 256.4, "PBEsol": 231.2, "LDA": 231.0, "HSE06": 284.7}, "energy_of_the_higher_form_that_the_plain_join_relaxed_to_mJ_per_m2": {"r²SCAN+rVV10": 249.1, "LDA": 251.2, "HSE06": 298.9}, "barrier_to_one_step_mJ_per_m2": {"r²SCAN+rVV10": 23.7, "r²SCAN": 22.0, "PBEsol": 26.9, "LDA": 31.6, "HSE06": 27.3}, "agreement": "The methods agree on the sign of the wall's energy, and span 19% of the largest value. The methods agree on the sign of the barrier, and span 30% of the largest value.", "frame": "The wall lies in the xy plane, with the domain A above it and B below, and a step moves it upwards, so that B grows. From the non-polar parent, A's cations are shifted against its anions towards +x, and B's towards −x, and at a 90° wall both towards +z as well. A row is a line of atoms along x.", "in_r²SCAN+rVV10": {"single_domain": {"lattice_Å": {"a": 5.271, "b": 5.06, "c": 5.083}, "change_of_polarisation_as_the_wall_passes_by_Berry_phases_µC_per_cm2": 132.8}, "expansion_across_the_wall_pm": -6, "offset_of_A's_cation_lattice_from_B's_along_x_and_y_pm": [-18, -1], "rows_across_the_wall": {"columns": "element, height above the wall (Å), shift along x (Å) from the middle of its four cations in the cubic parent", "rows": ["O -7.9 0.578", "O -7.9 0.004", "O -5.3 0.593", "O -5.3 0.001", "O -2.6 0.663", "O -2.6 -0.015", "O 0.0 -1.269", "O 0.0 0.000", "O 2.6 -0.662", "O 2.6 0.015", "O 5.3 -0.593", "O 5.3 -0.002", "O 7.9 -0.578", "O 7.9 -0.004"]}, "bonds_and_charges": {"about": "An ion's neighbours are the counter-ions within 1.27 times the mean of its three shortest bonds.", "in_a_domain": {"Zr": {"ions_by_number_of_neighbours": {"7": 4}, "shortest_mean_longest_bond_Å": [2.036, 2.16, 2.253], "least_and_most_Bader_charge": [2.69, 2.69]}, "O": {"least_and_most_Bader_charge": [-1.35, -1.34]}}, "within_2.9_Å_of_the_wall": {"O": {"least_and_most_Bader_charge": [-1.36, -1.32]}, "Zr": {"ions_by_number_of_neighbours": {"7": 4}, "shortest_mean_longest_bond_Å": [2.023, 2.172, 2.362], "least_and_most_Bader_charge": [2.68, 2.68]}}, "the_same_at_the_top_of_the_step": {"Zr": {"ions_by_number_of_neighbours": {"6": 1, "7": 3}, "shortest_mean_longest_bond_Å": [2.01, 2.162, 2.343], "least_and_most_Bader_charge": [2.68, 2.69]}, "O": {"least_and_most_Bader_charge": [-1.35, -1.32]}}}, "step": {"wall's_area_in_the_cell_Å2": 25.7, "images'_energies_meV": [0, 12, 32, 38, 34, 38, 31, 10, 0], "share_of_the_step's_dipole_by_formal_charges": [0.0, 0.12, 0.23, 0.31, 0.51, 0.69, 0.78, 0.9, 1.0], "furthest_move": "O, by 0.72 Å", "order": "The cell's 2 moving rows go partly out of step.", "field_that_would_tilt_every_image_below_the_start_to_first_order_MV_per_cm": 2.5}}, "in_r²SCAN": {"lattice_Å": {"a": 5.286, "b": 5.072, "c": 5.097}, "change_of_polarisation_as_the_wall_passes_by_Berry_phases_µC_per_cm2": 135.9}, "in_PBEsol": {"lattice_Å": {"a": 5.256, "b": 5.05, "c": 5.07}, "change_of_polarisation_as_the_wall_passes_by_Berry_phases_µC_per_cm2": 132.6}, "beyond_DFT": {"about": "Single points in a shorter cell, of 60 atoms, on the main method's structures and lattice. The RPA is on r²SCAN's orbitals, at 570 eV with a screening cutoff of 400 eV, and its convergence wasn't tested. r²SCAN's values there differ from its own above by over a fifth, so only the two methods' difference should be read. Our DFT code warned of nothing.", "wall_energy_and_barrier_mJ_per_m2": {"RPA": [271, 11], "r²SCAN": [264, 7]}}, "band_edges": {"about": "On the k-mesh, with the potentials lined up in the middles of the domains.", "r²SCAN+rVV10": {"gap_of_a_single_domain_eV": 4.397, "gap_of_the_cell_with_walls_eV": 4.16, "shifts_of_its_valence_and_conduction_edges_eV": [0.15, -0.08]}, "HSE06": {"gap_of_a_single_domain_eV": 5.522, "gap_of_the_cell_with_walls_eV": 5.284, "shifts_of_its_valence_and_conduction_edges_eV": [0.15, -0.09]}}, "structure_in_r²SCAN+rVV10": {"about": "The atoms within 5.5 Å of the plane where the domains were joined, in Å.", "cell": [[5.083, 0.0, 0.0], [0.0, 5.06, 0.0], [-0.074, -0.08, 52.606]], "atoms": ["Zr 0.087 -0.079 -5.078", "Zr 2.624 2.627 -5.407", "O 1.359 3.601 -3.849", "O 3.901 3.610 -4.015", "O -0.583 0.899 -3.272", "O 1.944 0.906 -4.554", "Zr 0.094 2.630 -2.445", "Zr 2.626 -0.084 -2.774", "O 1.347 4.032 -1.248", "O 3.890 3.977 -1.373", "O -0.474 1.688 -0.585", "O 1.985 1.669 -1.946", "Zr 0.112 -0.102 0.170", "Zr 2.620 2.614 -0.151", "O 1.262 3.390 1.319", "O 3.803 3.717 1.320", "O 0.253 0.758 2.062", "O 2.274 0.758 0.577", "Zr -0.095 2.613 2.790", "Zr 2.412 -0.103 2.469", "O 1.177 4.029 3.888", "O 3.717 3.976 4.012", "O 0.540 1.666 4.585", "O 2.999 1.686 3.224", "Zr -0.102 -0.087 5.414", "Zr 2.431 2.627 5.084"]}, "run_times": ["r²SCAN+rVV10 relaxation of the unit cell in our DFT code, with starts or steps proposed by the learned potential PET-MAD, and its Berry phases (12 atoms): 42 s on 8 vCPUs (AMD EPYC).", "r²SCAN+rVV10 relaxations and elastic bands of a clean wall in our DFT code, with starts or steps proposed by the learned potential PET-MAD and a rough term for long-range fields, 2 runs (60 to 120 atoms): 432 to 1,667 s each on 16 vCPUs (AMD EPYC).", "r²SCAN+rVV10 single points in our DFT code, with a search for lower electronic states (120 atoms): 866 s on 16 vCPUs (AMD EPYC).", "LDA relaxation of the unit cell in our DFT code, with starts or steps proposed by the learned potential PET-MAD, and its Berry phases (12 atoms): 42 s on 8 vCPUs (AMD EPYC).", "LDA single points in our DFT code, with a search for lower electronic states (120 atoms): 149 s on 16 vCPUs (AMD EPYC).", "HSE06 relaxation of the unit cell in our DFT code, with starts or steps proposed by the learned potential PET-MAD (12 atoms): 51 s on 8 vCPUs (AMD EPYC).", "HSE06 single points in our DFT code, with a search for lower electronic states (120 atoms): 106 s on one H200.", "r²SCAN relaxation of the unit cell in our DFT code, with starts or steps proposed by the learned potential PET-MAD, and its Berry phases (12 atoms): 49 s on 8 vCPUs (AMD EPYC).", "r²SCAN relaxations and elastic bands of a clean wall in our DFT code, with starts or steps proposed by the learned potential PET-MAD and a rough term for long-range fields (120 atoms): 2,738 s on 16 vCPUs (Intel Xeon).", "r²SCAN single points in our DFT code, with a search for lower electronic states (120 atoms): 1,277 s on 16 vCPUs (AMD EPYC).", "PBEsol relaxation of the unit cell in our DFT code, with starts or steps proposed by the learned potential PET-MAD, and its Berry phases (12 atoms): 51 s on 8 vCPUs (AMD EPYC).", "PBEsol relaxations and elastic bands of a clean wall in our DFT code, with starts or steps proposed by the learned potential PET-MAD and a rough term for long-range fields (120 atoms): 2,152 s on 16 vCPUs (AMD EPYC).", "PBEsol elastic band in our DFT code, repeated with more images, with starts or steps proposed by the learned potential PET-MAD (120 atoms): 1,244 s on 16 vCPUs (AMD EPYC).", "PBEsol single points in our DFT code, with a search for lower electronic states (120 atoms): 182 s on 16 vCPUs (AMD EPYC).", "single point with r²SCAN, then the RPA, in our DFT code, 3 runs (60 atoms): 89 to 98 s each on one H200."]}